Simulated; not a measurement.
{"formula": "Co3S4", "space_group": "Fd-3m", "property": "electronic permittivity and Born charges", "method": {"name": "HSE06 perturbation theory, with the ions held, on the structure from r²SCAN, in its magnetic order", "program": "dft", "known_error": "In our tests of HSE06 on 15 magnetic insulators, beside four in which it gave no value or didn't finish, the electronic permittivity was typically 6% from the measured one, and no crystal's mean error was much over 10%, except in two compounds of Eu, whose values were 20 and 51% too high."}, "notes": ["The indices and the reflectance, at normal incidence, hold well below the gap and above the vibrations, and the polarisability is by Clausius and Mossotti's relation.", "Tensors have x along a and y in the plane of a and b, and a Born tensor is that of the atom at its site's listed position, with a row for each direction of the field. An element's sites are numbered in the structure's order.", "The structure's stability wasn't tested in HSE06.", "The remaining notes are on the crystal's structure and ground state.", "r²SCAN's large moments can open a gap in a chalcogenide or pnictide of Fe, Co or Ni that is really a metal, as FeSe is, though a real gap may also be over twice as wide.", "r²SCAN can choose the wrong magnetic order, or give one to a crystal that really has none."], "caution": "Some of these results are doubtful; see the notes after them.", "structure": {"origin_choice": 2, "cell": {"a": 9.446}, "sites": [["Co", "8a", 0.125, 0.125, 0.125], ["Co", "16d", 0.5, 0.5, 0.5], ["S", "32e", 0.2618, 0.2618, 0.2618]], "relaxed_in": "r²SCAN", "starting_structure": "a measured one from the Crystallography Open Database"}, "values": {"electronic_permittivity": 11.5, "refractive_index": 3.39, "principal_refractive_indices": [3.389, 3.389, 3.389], "birefringence": 0.0, "reflectance_below_the_gap": 0.296, "electronic_polarisability_Å3_per_formula_unit": 19.6, "electronic_permittivity_tensor": [[11.5, 0, 0], [0, 11.5, 0], [0, 0, 11.5]], "born_charges_e": [{"site": "Co1", "mean": 1.61}, {"site": "Co2", "mean": 0.91, "tensor": [[0.91, 0.33, 0.33], [0.33, 0.91, 0.33], [0.33, 0.33, 0.91]]}, {"site": "S", "mean": -0.86, "tensor": [[-0.86, 0.01, 0.01], [0.01, -0.86, 0.01], [0.01, 0.01, -0.86]]}]}, "ground_state": {"method": "r²SCAN", "program": "dft", "energy_above_hull_meV_per_atom": 0, "magnetic_order": "antiferromagnetic"}, "notes_on_the_results": {"notes": ["Where the gap without exact exchange is narrow or closed, as it is here, HSE06's electronic permittivity can be far off."]}, "run_times": {"this_property": ["HSE06 single point (14 atoms, 4×4×4 k-mesh, spin-polarised): 80 s on 16 vCPUs (AMD EPYC).", "HSE06 DFPT permittivity and Born charges with their ground state (14 atoms, 4×4×4 k-mesh, 6×6×6 k-mesh for the field's response in a reduced basis, 2×2×2 k-mesh for the exact exchange in that response, spin-polarised): 21 min on 32 vCPUs (AMD EPYC).", "Together these used 12 vCPU-hours."]}}